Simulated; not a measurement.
{"formula": "AgBi3O6", "space_group": "P2/m", "property": "effective masses", "method": {"name": "r²SCAN without spin–orbit coupling or phonons, as the bare bands' conductivity masses, averaged over each edge's carriers at 300 K", "program": "The DFT code and BoltzTraP2 26.3.1"}, "notes": ["A carrier's mass is the harmonic mean over directions.", "The distance to the next band is the least at one k-point, among the states within 0.1 eV of the edge.", "Spin–orbit coupling on its heavy atoms can change the masses markedly.", "Coordinates of k are in the reciprocal axes of the conventional cell.", "The remaining notes are on the crystal's structure and ground state.", "r²SCAN puts Cu's and Ag's filled d levels too high, so such a compound's gap is typically 0.8 to 1.5 eV too narrow, and can close."], "caution": "Some of these results are doubtful; see the notes after them.", "values": {"electron_mass_mₑ": 1.8, "electron_masses_by_direction_mₑ": {"along b": 1.2, "at 9° from a": 1.5, "at 9° from the normal to the ab plane": 6.1}, "electron_density_of_states_mass_mₑ": 2.3, "effective_density_of_conduction_states_at_300_K_per_cm3": 8.6e+19, "conduction_bottom_at": "zone-boundary point k = (0.5, 0.5, 0)", "distance_to_the_next_conduction_band_eV": 2.78, "hole_mass_mₑ": 3.2, "hole_masses_by_direction_mₑ": {"at 6° from the normal to the bc plane": 1.4, "along b": 9.6, "at 6° from c": 10}, "hole_density_of_states_mass_mₑ": 6.0, "effective_density_of_valence_states_at_300_K_per_cm3": 3.7e+20, "valence_top_at": "zone-boundary point k = (0.5, 0, −0.5)", "distance_to_the_next_valence_band_eV": 0.02}, "structure": {"cell": {"a": 3.955, "b": 5.677, "c": 6.953, "beta": 101.26}, "sites": [["Ag", "1a", 0, 0, 0], ["Bi", "1c", 0, 0, 0.5], ["Bi", "2n", 0.3827, 0.5, 0.2371], ["O", "2l", 0.5, 0.2672, 0.5], ["O", "4o", 0.0799, 0.243, 0.8051]], "relaxed_in": "r²SCAN", "starting_structure": "a calculated one, made by putting other elements into a structure from the Materials Project or the Crystallography Open Database and relaxing it with the learned potential PET-OMat"}, "ground_state": {"method": "r²SCAN", "program": "dft", "energy_above_hull_meV_per_atom": 49, "magnetic_order": "none"}, "notes_on_the_results": {"notes": ["The gap of these bands, 0.79 eV, is well under HSE06's with spin–orbit coupling, 1.48, so their edges may be other states than the real ones, or have other shapes.", "The remaining notes are on the crystal's structure and ground state.", "The crystal's relaxation began in space group P-1 with 10 atoms in the primitive cell, and ended within 0.03 Å of the higher symmetry of space group P2/m.", "Another structure of this formula, one from Alexandria in space group P2_1/c, lies 11 meV per atom below the crystal."], "on_the_method": {"known_error": "We have no test on bands as narrow as its holes', whose masses depend strongly on the functional, and whose real carriers often hop as small polarons."}}, "run_times": {"this_property": ["r²SCAN single point with band energies, 5 runs (10 atoms, 144 k-points): from 10 s (bands at 113 k-points) to 14 s (bands at 295 k-points) on 16 vCPUs, summing to 60 s.", "r²SCAN single point with band energies (10 atoms, 144 k-points, bands at 1 k-point): 9 s on 4 vCPUs (AMD EPYC).", "BoltzTraP2, band interpolation and Boltzmann transport (10 atoms, 4 bands, 637 irreducible k-points): 8 s on 4 vCPUs (AMD EPYC).", "Together these used 17 vCPU-minutes."]}}